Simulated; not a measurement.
{"formula": "Cs2Mg2SnTe4", "space_group": "C2/m", "property": "spin–orbit splittings at the band edges", "method": {"name": "r²SCAN with spin–orbit coupling", "program": "dft", "known_error": "In our tests on 11 semiconductors with no atom heavier than tellurium, r²SCAN's split-off energies were typically 5% under the measured ones (in Carrier and Wei, arXiv:cond-mat/0403409), while its gaps are usually too narrow, and its spin splittings have had only one test against measurement (Sakano et al., arXiv:1205.3005)."}, "notes": ["The bands, and so the gap, were made self-consistent with spin–orbit coupling, with no atom moved.", "The crystal has an inversion, which with time reversal keeps every level twofold, so no band's spins are split.", "Coordinates of k are in the reciprocal axes of the conventional cell.", "The remaining notes are on the crystal's structure and ground state.", "The gap in r²SCAN+rVV10 is typically 20 to 30% too narrow, by our tests."], "structure": {"cell": {"a": 17.192, "b": 4.647, "c": 8.923, "beta": 108.39}, "sites": [["Cs", "4i", 0.1273, 0, 0.5418], ["Mg", "4i", 0.3293, 0, 0.0217], ["Sn", "2a", 0, 0, 0], ["Te", "4i", 0.2029, 0, 0.1698], ["Te", "4i", 0.4819, 0, 0.2369]], "relaxed_in": "r²SCAN+rVV10", "starting_structure": "a calculated one from the Alexandria database"}, "values": {"r²SCAN_gap_without_the_coupling_eV": 1.47, "r²SCAN_gap_with_the_coupling_eV": 1.43, "valence_top_at": "near k = (0.92, 0.19, −0.5)", "conduction_bottom_at": "zone-boundary point k = (0, 0, 0.5)", "valence_spin_splitting_meV": 0, "valence_spin_splitting_coefficient_α_eV_Å": 0, "conduction_spin_splitting_meV": 0, "conduction_spin_splitting_coefficient_α_eV_Å": 0}, "ground_state": {"method": "r²SCAN+rVV10", "program": "dft", "energy_above_hull_meV_per_atom": 34, "magnetic_order": "none"}, "notes_on_the_results": {"notes": ["Without the coupling, neither edge is a threefold level that lies clear of the other bands, so no split-off energy is given."]}, "run_times": {"this_property": ["r²SCAN single point, 2 runs (9 atoms): 10 s (36 k-points) and 22 s (135 k-points) on 4 vCPUs (Intel Xeon).", "r²SCAN single point with band energies, 2 runs (9 atoms, 36 k-points): 15 s (bands at 22 k-points) and 26 s (bands at 65 k-points) on 4 vCPUs (Intel Xeon).", "r²SCAN+SOC single point with band energies (9 atoms, 36 k-points, with a search for the band edges over many further k-points): 7 s on 16 vCPUs (AMD EPYC).", "Together these used 6.7 vCPU-minutes."]}}